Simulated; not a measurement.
{"formula": "Rb3LaPm2Te6", "space_group": "C2/m", "property": "band gap", "method": {"name": "HSE06, without phonons or spin–orbit coupling", "program": "our DFT code", "known_error": "In our tests on six semiconductors with 4f electrons in the core, HSE06's gap was narrower than the measured one, mostly an edge of absorption, by 0.35 eV on average and by up to 0.6."}, "notes": ["Spin–orbit coupling, which is left out, may narrow this gap.", "In our tests on 257 tellurides, it took 0.2 eV off the gap in the median, and up to 0.6.", "HSE06's band edges were sought on its k-mesh, at points where the ground state's bands lie at or near their edges, and where its own levels pointed to a narrower gap. So a place that symmetry doesn't fix is usually taken from those bands, and is only rough.", "Real 4f levels can lie within the gap, and absorb light below it.", "The gap with spin–orbit coupling isn't calculated, since our PAW files with 4f electrons in the core are only scalar-relativistic.", "Coordinates of k are in the reciprocal axes of the conventional cell.", "The remaining notes are on the crystal's structure and ground state.", "Pm is calculated as trivalent, with its 4f electrons held in the core, so their moment and levels are left out. Its PAW file is pslibrary's, regenerated with an added f projector that was set by agreement with VASP."], "values": {"band_gap_eV": 2.02, "gap_type": "indirect", "valence_top_at": "Γ", "conduction_bottom_at": "zone-boundary point k = (0, 1, 0)", "least_direct_gap_eV": 2.52, "least_direct_gap_at": "near k = (0, 0.84, 0)", "band_gap_with_spin_orbit_eV": null}, "structure": {"cell": {"a": 8.009, "b": 13.872, "c": 8.85, "beta": 107.56}, "sites": [["Rb", "2a", 0, 0, 0], ["Rb", "4g", 0, 0.3349, 0], ["La", "2d", 0, 0.5, 0.5], ["Pm", "4h", 0, 0.1669, 0.5], ["Te", "4i", 0.2302, 0, 0.7075], ["Te", "8j", 0.2389, 0.3306, 0.7081]], "relaxed_in": "r²SCAN+rVV10", "starting_structure": "a calculated one from the Alexandria database"}, "ground_state": {"method": "r²SCAN+rVV10", "program": "our DFT code", "energy_above_hull_meV_per_atom": 1, "band_gap_eV": 1.68, "magnetic_order_without_4f_moments": "none"}, "run_times": {"this_property": ["Our DFT code, HSE06 single point with band energies (12 atoms, 3×3×3 k-mesh, bands at 8 k-points): 6.6 min on 16 vCPUs (Intel Xeon)."]}}